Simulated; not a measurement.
{"formula": "Cu3TaS4", "space_group": "P-43m", "property": "point defect", "of": {"defect": "Ta on Cu's site"}, "method": {"name": "DD-RSH-CAM supercell at one k-point, with the atoms held where r²SCAN left them after a search in PBEsol, and corrected for its size", "program": "VASP 6.6.1, with our DFT code for the band gap and the permittivities, and pydefect 0.10.1 for the correction"}, "notes": ["Where Ta has a partly filled d or f shell, its levels are less sure, since its structures and spins come from semilocal functionals, and a hybrid too can misplace such a shell.", "Each charge's spin was chosen at a k-point that splits degenerate levels, and in PBEsol unless another came close there, so a higher one may be the true one. Only the nearest neighbours are listed, so longer bonds may be left out.", "The remaining notes are on the crystal's structure and ground state.", "r²SCAN puts Cu's and Ag's filled d levels too high, so such a compound's gap is typically 0.6 to 1.1 eV too narrow, and can close."], "values": {"host_band_gap_eV": 3.6, "stable_charges": [2, 1, 0, -1], "transition_levels": [{"charges": "+2/+1", "above_valence_band_eV": 0.37, "below_conduction_band_eV": 3.23}, {"charges": "+1/0", "above_valence_band_eV": 1.62, "below_conduction_band_eV": 1.98}, {"charges": "0/-1", "above_valence_band_eV": 3.07, "below_conduction_band_eV": 0.53}]}, "structure": {"cell": {"a": 5.493}, "sites": [["Cu", "3c", 0, 0.5, 0.5], ["Ta", "1b", 0.5, 0.5, 0.5], ["S", "4e", 0.2576, 0.2576, 0.2576]], "relaxed_in": "r²SCAN", "starting_structure": "a calculated one from the Materials Project"}, "ground_state": {"method": "r²SCAN", "program": "our DFT code", "energy_above_hull_meV_per_atom": 0, "magnetic_order": "none"}, "notes_on_the_results": {"notes": ["Charges from +4 to −2 were calculated, in a supercell of 48 atoms whose images lie 9.5 Å apart. There, at one mean-value k-point, away from Γ, VASP relaxed 21 defect structures with PBEsol, and then, with r²SCAN, the best at each charge that the defect held. A relaxation stops, often at its first step in the second functional, once it is predicted to gain under 4 meV more in the first or 8 meV in the second, and that gain is counted. One that runs out of steps may have up to 50 meV left. The size correction (after Kumagai and Oba) uses a static permittivity of 6.1.", "VASP then ran DD-RSH-CAM on six of the defect's structures and on the perfect cell, with the atoms held. Those are the states that were stable in r²SCAN or might become so, with any other spin that lay lowest in PBEsol but that neither of the two could hold, and the hybrid hasn't tested any other charge. The valence-band top is the perfect cell's highest level, moved by r²SCAN's step from its k-point to the true top, and the gap of 3.6 eV is DD-RSH-CAM's by our DFT code. These values leave out spin–orbit coupling, which narrows the ground state's gap by 0.05 eV. DD-RSH-CAM's share of exact exchange falls from 100% at short range to 17% at long range, which is the inverse of the crystal's electronic permittivity, and is half way between at 0.4 Å. Where a band edge is made of d levels whose shell isn't full, DD-RSH-CAM's gap can be far too wide: by 1 to 3 eV in the monoxides from MnO to NiO (Liu et al., 2020, J. Phys.: Condens. Matter 32, 015502). In our tests it is 0.7 eV too wide in TiO₂, whose shell is empty, and in LiCoO₂, whose cobalt has no moment, it is 6.5 eV where HSE06 gives 4.2. In our tests DD-RSH-CAM gives Cu₂O its measured gap, but makes those of CuCl, CuBr and CuI 0.5 to 0.8 eV too wide.", "As the Fermi level rises through the gap, the defect's charge goes from +2 to +1, then 0, then −1. (+2/+1) lies 0.37 eV above the valence-band top and 3.23 eV below the conduction-band bottom. (+1/0) lies 1.62 eV above the valence-band top and 1.98 eV below the conduction-band bottom. (0/−1) lies 3.07 eV above the valence-band top and 0.53 eV below the conduction-band bottom.", "Counting from the valence-band top, the study from r²SCAN's energies, in HSE06's gap of 2.9 eV, has (+2/+1) at 0.41 eV; (+1/0) at 1.41 eV; (0/−1) at 2.50 eV. That puts (+2/+1) 2.51 eV, (+1/0) 1.51 eV and (0/−1) 0.42 eV below HSE06's conduction-band bottom.", "At a charge of +2, it has 4 S at 2.39 Å and 2 Ta at 2.84 Å, where Cu had 4 S at 2.36 Å and 2 Ta at 2.75 Å. At a charge of +1, with one unpaired electron and 78% of the atoms' spin on three Ta, it has 4 S at 2.40 Å and 2 Ta at 2.84 Å, where Cu had 4 S at 2.36 Å and 2 Ta at 2.75 Å. At a charge of 0, it has 4 S at 2.39 Å and 2 Ta at 2.85 Å, where Cu had 4 S at 2.36 Å and 2 Ta at 2.75 Å. At a charge of −1, with one unpaired electron and 60% of the atoms' spin on one Ta, it has 4 S at 2.39 Å and 2 Ta at 2.87 Å, where Cu had 4 S at 2.36 Å and 2 Ta at 2.75 Å."], "on_the_method": {"known_error": "This sort of defect wasn't checked systematically, but donors' levels deeper than 0.1 eV were 0.4 eV from measured ones on average, and anion vacancies' 0.2 eV."}}, "run_times": {"this_property": ["Our DFT code, r²SCAN DFPT permittivity and Born charges with their ground state (8 atoms, 5×5×5 k-mesh, further k-points of its own for the field's response): 19 s on 4 vCPUs (AMD EPYC).", "Our DFT code, RPA@r²SCAN dielectric matrix at one q-point with its ground state (8 atoms, 4 k-points, 692 empty bands, 150 eV screening cutoff): 10 s on 16 vCPUs (Intel Xeon).", "Our DFT code, DD-RSH-CAM single point (8 atoms, 54 k-points): 10 s on 16 vCPUs (AMD EPYC 9R45).", "Our DFT code, DD-RSH-CAM's screened stand-in single point with band energies (8 atoms, 54 k-points, bands at 4 k-points): 57 s on 16 vCPUs (Intel Xeon).", "Our DFT code, r²SCAN single point (8 atoms, 54 k-points): 5 s on 4 vCPUs (AMD EPYC 9R45).", "Our DFT code, HSE06 single point with band energies (8 atoms, 54 k-points, bands at 4 k-points): 18 s on 16 vCPUs (AMD EPYC).", "Our DFT code, r²SCAN single point with band energies (8 atoms, 108 k-points, bands at 4 k-points): 3 s on 4 vCPUs (AMD EPYC).", "Our DFT code, r²SCAN DFPT Γ-point phonons, permittivity and Born charges with their ground state (8 atoms, 5×5×5 k-mesh, further k-points of its own for the field's response): 19 s on 16 vCPUs (AMD EPYC).", "pydefect, finite-size charge corrections, 26 runs: 1 to 3 s each on 4 vCPUs, summing to 53 s.", "Its runs, timed or not, include those on the perfect crystal, and the semilocal search for the defect's structures."]}}